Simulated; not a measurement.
{"formula": "Pt5Ge2", "space_group": "P4/mmm", "property": "plasma frequency and Fermi velocity", "method": {"name": "r²SCAN", "program": "The DFT code and BoltzTraP2 26.3.1", "known_error": "In our tests on 28 metals, its plasma frequencies missed the measured ones by 13% in the median and were mostly too high, most of all in the magnets Fe and FeSn, at 1.7 and 2.6 times the measured."}, "notes": ["BoltzTraP2 interpolated the bands from 450 irreducible k-points. The sums over the Fermi surface are at 300 K, without spin–orbit coupling. The plasma frequency is Drude's, unscreened. All electrons are taken to have one mean free path λ, which isn't calculated. Correlations that make electrons heavier are left out."], "caution": "The crystal's structure or ground state is in some doubt; see the notes after the results.", "structure": {"cell": {"a": 3.941, "c": 7.107}, "sites": [["Pt", "1a", 0, 0, 0], ["Pt", "4i", 0, 0.5, 0.2794], ["Ge", "1b", 0, 0, 0.5], ["Ge", "1c", 0.5, 0.5, 0]], "relaxed_in": "r²SCAN", "starting_structure": "a calculated one from the Alexandria database"}, "values": {"plasma_frequency_eV": 2.42, "rms_fermi_velocity_1e5_m_per_s": 5.34, "resistivity_times_mean_free_path_1e-16_ohm_m2": 45.9, "lowest_plasma_frequency_eV": 2.41, "highest_plasma_frequency_eV": 2.43, "resistivity_times_mean_free_path_along_best_axis_1e-16_ohm_m2": 43.0, "resistivity_times_mean_free_path_along_worst_axis_1e-16_ohm_m2": 53.2}, "ground_state": {"method": "r²SCAN", "program": "dft", "energy_above_hull_meV_per_atom": 59, "magnetic_order": "none"}, "notes_on_the_results": {"notes": ["The plasma frequency is 2.43 eV in the ab plane and 2.41 along c, with a root mean square of 2.42. On their own k-mesh, these sums have 0.12 states per eV and atom at the Fermi level.", "The resistivity times λ is 43.0 × 10⁻¹⁶ Ω m² in the ab plane and 53.2 along c, with a harmonic mean of 45.9.", "The remaining notes are on the crystal's structure and ground state.", "Another structure of this formula, one from OQMD in space group C2/c, lies 55 meV per atom below the crystal."]}, "run_times": {"this_property": ["r²SCAN single point with band energies, 2 runs (7 atoms, 384 k-points): 16 s (bands at 75 k-points) and 20 s (bands at 192 k-points) on 4 vCPUs (AMD EPYC).", "r²SCAN single point with band energies, 3 runs (7 atoms, 384 k-points): from 8 s (bands at 320 k-points) to 13 s (bands at 450 k-points) on 16 vCPUs (AMD EPYC), summing to 33 s.", "BoltzTraP2, band interpolation and Boltzmann transport, 3 runs (7 atoms, 6 bands): from 4 s (75 irreducible k-points) to 6 s (450 irreducible k-points) on 4 vCPUs (AMD EPYC), summing to 15 s.", "Together these used 12 vCPU-minutes."]}}